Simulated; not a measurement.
{"formula": "C22H14Br2N2", "space_group": "Pnc2", "property": "spin–orbit splittings at the band edges", "method": {"name": "r²SCAN with spin–orbit coupling", "program": "dft", "known_error": "In our tests on 11 semiconductors with no atom heavier than tellurium, r²SCAN's split-off energies were typically 5% under the measured ones (in Carrier and Wei, arXiv:cond-mat/0403409), while its gaps are usually too narrow, and its spin splittings have had only one test against measurement (Sakano et al., arXiv:1205.3005)."}, "notes": ["The bands, and so the gap, were made self-consistent with spin–orbit coupling, with no atom moved.", "Coordinates of k are in the reciprocal axes of the conventional cell.", "The remaining notes are on the crystal's structure and ground state.", "In a crystal of molecules, the gap in r²SCAN+rVV10 was typically 35 to 45% narrower than by G₀W₀ in our tests."], "structure": {"cell": {"a": 7.677, "b": 11.118, "c": 10.311}, "sites": [["C", "4c", 0.0465, 0.1409, 0], ["C", "4c", 0.0423, 0.6387, 0.2694], ["C", "4c", 0.0602, 0.0522, 0.0967], ["C", "4c", 0.0908, 0.6387, 0.3999], ["C", "4c", 0.1717, 0.232, 0.9977], ["C", "4c", 0.168, 0.6326, 0.1729], ["C", "4c", 0.1976, 0.0636, 0.1841], ["C", "4c", 0.2678, 0.6365, 0.4321], ["C", "4c", 0.3163, 0.1574, 0.1733], ["C", "4c", 0.3436, 0.6284, 0.205], ["C", "4c", 0.393, 0.6319, 0.335], ["H", "4c", 0.0948, 0.1387, 0.744], ["H", "4c", 0.1279, 0.6296, 0.0722], ["H", "4c", 0.1623, 0.1979, 0.4246], ["H", "4c", 0.3073, 0.64, 0.5331], ["H", "4c", 0.4248, 0.1646, 0.2404], ["H", "4c", 0.4425, 0.6245, 0.1301], ["H", "4c", 0.4702, 0.13, 0.8609], ["N", "4c", 0.3035, 0.2406, 0.0809], ["Br", "4c", 0.2342, 0.553, 0.8154]], "relaxed_in": "r²SCAN+rVV10", "starting_structure": "a measured one from the Crystallography Open Database"}, "values": {"r²SCAN_gap_without_the_coupling_eV": 3.38, "r²SCAN_gap_with_the_coupling_eV": 3.38, "valence_top_at": "Γ", "conduction_bottom_at": "zone-boundary point k = (0.5, 0, 0)", "valence_spin_splitting_meV": 0, "valence_spin_splitting_coefficient_α_eV_Å": "under 0.05", "conduction_spin_splitting_meV": 0, "conduction_spin_splitting_coefficient_α_eV_Å": "under 0.05"}, "ground_state": {"method": "r²SCAN+rVV10", "program": "dft", "energy_above_hull_meV_per_atom": 289, "magnetic_order": "none"}, "notes_on_the_results": {"notes": ["Without the coupling, neither edge is a threefold level that lies clear of the other bands, so no split-off energy is given.", "Spins at the valence edge: the band's two branches lie within 1 meV of each other. Near Γ they have no splitting that is linear in k, or one with a coefficient under 0.05 eV Å. The fit gives about 0.029, which is too small to be resolved here.", "Spins at the conduction edge: the band's two branches lie within 1 meV of each other. Near the zone-boundary point k = (0.5, 0, 0) they have no splitting that is linear in k, or one with a coefficient under 0.05 eV Å."]}, "run_times": {"this_property": ["r²SCAN single point, 2 runs (80 atoms): 19 s (12 k-points) and 52 s (54 k-points) on 16 vCPUs (Intel Xeon).", "r²SCAN single point with band energies, 2 runs (80 atoms, 12 k-points): 20 s (bands at 8 k-points) and 44 s (bands at 48 k-points) on 16 vCPUs.", "r²SCAN+SOC single point with band energies (80 atoms, 12 k-points, with a search for the band edges over many further k-points): 7.2 min on 16 vCPUs (Intel Xeon).", "Together these used 2.5 vCPU-hours."]}}